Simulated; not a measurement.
{"formula": "BaIrIn3", "space_group": "I4mm", "property": "relaxed structure and formation energy", "method": {"name": "r²SCAN", "program": "dft", "known_error": "On alloys and other crystals with few anions or none in our tests, it missed measured formation enthalpies by 0.05 eV per atom and volumes by 1.5% on average. Its competing phases and elements may have used any of our builds. Put on one zero, their energies agreed within 0.13 meV per atom in nine of ten, but about one magnetic run in fifty ended in another state."}, "notes": ["A learned potential took the relaxation's first steps, and DFT finished it. No distortion of lower symmetry was looked for, except any that an order of spins or orbitals brings, so the crystal may be unstable against one.", "The values with spin–orbit coupling rest on a further run, with no atom moved. All the others leave it out.", "The hull is built from a list of measured and predicted phases of these elements, in the same method. Most of those were relaxed by a learned potential and then loosely by DFT, which in a few left the potential's cell as it was.", "In our tests the cohesive energies of 22 transition metals missed by 0.4 eV per atom on average, and a compound carries its elements' errors in proportion.", "The states at the Fermi level are averaged over about 0.1 eV.", "A label such as In1 counts that element's sites, in the structure's order.", "The formation energy is relative to bcc Ba, fcc Ir and tetragonal In."], "structure": {"cell": {"a": 4.834, "c": 11.499}, "sites": [["Ba", "2a", 0, 0, 0], ["Ir", "2a", 0, 0, 0.3673], ["In", "2a", 0, 0, 0.5948], ["In", "4b", 0, 0.5, 0.263]], "relaxed_in": "r²SCAN", "before_relaxation": {"source": "a calculated one from the Open Quantum Materials Database", "space_group": "I4mm", "cell": {"a": 4.873, "c": 11.581}, "sites": [["Ba", "2a", 0, 0, 0], ["Ir", "2a", 0, 0, 0.3659], ["In", "2a", 0, 0, 0.5934], ["In", "4b", 0, 0.5, 0.2623]]}}, "values": {"formation_energy_eV_per_atom": -0.438, "energy_above_hull_meV_per_atom": 55, "cohesive_energy_eV_per_atom": 3.71, "band_gap_eV": 0.0, "states_at_fermi_level_per_eV_per_atom": 0.63, "unenhanced_sommerfeld_coefficient_mJ_per_K2_per_mol_of_atoms": 1.48, "density_g_per_cm3": 8.33, "volume_Å3_per_atom": 26.87, "magnetic_order": "none", "formation_energy_with_spin_orbit_eV_per_atom": -0.436, "band_gap_with_spin_orbit_eV": 0.0, "states_at_fermi_level_with_spin_orbit_per_eV_per_atom": 0.62, "dimensions_of_bonding": 3, "is_polar": true, "nearest_neighbours_Å": {"Ir–In": 2.62, "Ba–In": 3.59}, "neighbours": {"Ba": "12 In (4 at 3.59, 4 at 3.64 and 4 at 3.87 Å) and 4 Ir at 3.74 Å", "Ir": "5 In (1 at 2.62 and 4 at 2.70 Å) and 4 Ba at 3.74 Å", "In1": "1 Ir at 2.62 Å, 4 In at 3.10 Å and 4 Ba at 3.59 Å", "In2": "2 Ir at 2.70 Å (127° apart), 6 In (2 at 3.10 and 4 at 3.42 Å) and 4 Ba (2 at 3.64 and 2 at 3.87 Å) [distorted cuboctahedron]"}, "lowest_mixture_of_other_formulas": [{"formula": "BaIr2In5", "space_group": "Immm", "share_of_atoms": 0.533, "formation_energy_eV_per_atom": -0.428, "structure_is_from": "Alexandria"}, {"formula": "BaIrIn2", "space_group": "Cmcm", "share_of_atoms": 0.267, "formation_energy_eV_per_atom": -0.503, "structure_is_from": "the Materials Project"}, {"formula": "BaIn2", "space_group": "Imma", "share_of_atoms": 0.2, "formation_energy_eV_per_atom": -0.655, "structure_is_from": "the Materials Project"}], "energy_above_that_mixture_meV_per_atom": 55}, "notes_on_the_results": {"notes": ["Another structure of this formula, one from Alexandria in space group Pnma, lies 32 meV per atom below the crystal. That structure has a formation energy of −0.470 eV per atom and 25.9 Å³ per atom, and is listed with 20 atoms in its primitive cell. On its own mesh of k-points, that structure's gap is zero in r²SCAN.", "No lower state came from starting with parallel or opposed spins."]}, "run_times": {"relaxation_and_ground_state": ["The learned potential PET-MAD, first guess at the structure, which DFT may not use (5 atoms): 13 s on 4 vCPUs (Intel Xeon).", "r²SCAN single point, 8 runs: from 7 s (5 atoms, 243 k-points, spin-polarised, light settings) to 31 s (10 atoms, 128 k-points, spin-polarised, light settings) on 4 vCPUs, summing to 1.9 min.", "r²SCAN single point (10 atoms, 128 k-points, spin-polarised, light settings): 11 s on 16 vCPUs (Intel Xeon).", "r²SCAN relaxation (5 atoms, 288 k-points, 6 steps): 33 s on 4 vCPUs (Intel Xeon).", "r²SCAN single point with band energies (5 atoms, 400 k-points, bands at 153 k-points): 34 s on 4 vCPUs (Intel Xeon).", "r²SCAN single point with density of states (5 atoms, 147 k-points, 1,176-point k-mesh for the density of states): 20 s on 4 vCPUs (Intel Xeon).", "r²SCAN+SOC single point with density of states (5 atoms, 147 k-points, 1,176-point k-mesh for the density of states): 23 s on 16 vCPUs (Intel Xeon).", "Together these used 23 vCPU-minutes."]}}